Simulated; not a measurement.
{"formula": "CdSe", "space_group": "Fm-3m", "property": "plasma frequency and Fermi velocity", "method": {"name": "r²SCAN", "program": "The DFT code and BoltzTraP2 26.3.1", "known_error": "In our tests on 28 metals, its plasma frequencies missed the measured ones by 13% in the median and were mostly too high, most of all in the magnets Fe and FeSn, at 1.7 and 2.6 times the measured."}, "notes": ["BoltzTraP2 interpolated the bands from 364 irreducible k-points. The sums over the Fermi surface are at 300 K, without spin–orbit coupling. The plasma frequency is Drude's, unscreened. All electrons are taken to have one mean free path λ, which isn't calculated. Correlations that make electrons heavier are left out.", "The remaining notes are on the crystal's structure and ground state.", "A real form can lie above another if it is made at high pressure or temperature. DFT can also misrank two forms, as r²SCAN puts rutile above anatase, and hcp Co above bcc."], "caution": "Some of these results are doubtful; see the notes after them.", "structure": {"cell": {"a": 5.686}, "sites": [["Cd", "4a", 0, 0, 0], ["Se", "4b", 0.5, 0.5, 0.5]], "relaxed_in": "r²SCAN", "starting_structure": "a calculated one from the Materials Project"}, "values": {"plasma_frequency_eV": 0.45, "rms_fermi_velocity_1e5_m_per_s": 2.62, "resistivity_times_mean_free_path_1e-16_ohm_m2": 743}, "ground_state": {"method": "r²SCAN", "program": "dft", "energy_above_hull_meV_per_atom": 104, "magnetic_order": "none"}, "notes_on_the_results": {"notes": ["In this method it has few carriers, whose number rests on a slight overlap of the bands, so these figures are only rough.", "The remaining notes are on the crystal's structure and ground state.", "The crystal lies 104 meV per atom above another structure of this formula, a measured one (COD 9016056) in space group P6_3mc.", "The ground state's bands, in r²SCAN, touch or overlap only slightly, and that functional can close a real gap."]}, "run_times": {"this_property": ["r²SCAN single point with band energies, 5 runs (2 atoms, 1,024 k-points): from 2 s (bands at 72 k-points) to 3 s (bands at 320 k-points) on 4 vCPUs (AMD EPYC), summing to 13 s.", "BoltzTraP2, band interpolation and Boltzmann transport, 3 runs (2 atoms, 3 bands): from 5 s (72 irreducible k-points) to 7 s (364 irreducible k-points) on 4 vCPUs (AMD EPYC), summing to 17 s.", "Together these used 2.0 vCPU-minutes."]}}